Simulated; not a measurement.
{"formula": "YTiO3", "space_group": "Pnma", "property": "the phonon spectrum, its stability, and the vibrational entropy and zero-point energy", "method": {"name": "harmonic phonons, starting from the crystal as relaxed in r²SCAN+U (U = 1.4 eV on Ti)", "program": "dft", "settings": {"functional": "r2SCAN+U"}, "run_in": "r²SCAN+U", "as_run": ["Harmonic phonons with r²SCAN+U, by frozen waves at 8 distinct wavevectors, interpolated by phonopy from a superlattice that is at least 10 Å across. The LO–TO splitting is from Born charges and ε∞ found by perturbation theory with PBEsol+U, on the crystal as relaxed in that, with a U of 4 eV on Ti."], "by_quantity": ["standard entropy: r²SCAN+U, harmonic, at 298 K", "heat capacity: r²SCAN+U, harmonic, at constant volume, at 298 K", "highest phonon at Γ without LO–TO splitting: r²SCAN+U, harmonic"], "in_general": "Force constants come from frozen waves, after relaxing the crystal again if the functional is another, and the LO–TO splitting from Born charges. Anharmonicity is left out, so a structure that heat keeps stable can have imaginary modes. Soft modes depend strongly on the cell, and therefore on the functional. Nine in ten simple crystals' entropies lie within 6% of measured ones (76 tests; CRC Handbook; Robie and Hemingway, 1995). The DFT code gives the forces and Born charges. Our own scripts find the force constants and frequencies at the calculated wavevectors. phonopy interpolates between them, and the scripts sum over its modes."}, "notes": ["Dispersion: every mode's frequency in cm⁻¹ along three lines from Γ, in the reciprocal axes of the conventional cell, up to the wave that doubles the primitive cell. A point with * is interpolated. At ζ = 0 the modes have the field of a long wave along that line."], "values": {"has_no_imaginary_phonon_by_r²SCAN+U": true, "lowest_optical_phonon_at_Γ_(negative_if_imaginary)_by_r²SCAN+U_in_cm⁻¹": 110, "highest_phonon_at_Γ_without_the_LO_shift_by_r²SCAN+U_in_cm⁻¹": 643, "lowest_phonon_among_the_waves_that_double_the_cell_(negative_if_imaginary)_by_r²SCAN+U_in_cm⁻¹": 80, "most_imaginary_phonon_(negative_or_0_if_there_is_none)_by_r²SCAN+U_in_cm⁻¹": 0, "top_of_the_phonon_spectrum_by_r²SCAN+U_in_cm⁻¹": 678, "mean_phonon_frequency_by_r²SCAN+U_in_cm⁻¹": 339, "ratio_of_the_lowest_phonon_gap's_upper_edge_to_its_lower_(1_if_there_is_no_gap)_by_r²SCAN+U": 1.1, "zero-point_energy_by_r²SCAN+U_in_meV_per_atom": 63.0, "vibrational_entropy_at_298_K_by_r²SCAN+U_in_J/(K·mol_of_atoms)": 18.9, "harmonic_heat_capacity_at_298_K_by_r²SCAN+U_in_J/(K·mol_of_atoms)": 19.7}, "structure": {"cell": {"a": 5.725, "b": 7.613, "c": 5.332}, "sites": [["Y", "4c", 0.0749, 0.25, 0.4768], ["Ti", "4a", 0, 0, 0], ["O", "4c", 0.4553, 0.25, 0.625], ["O", "8d", 0.1894, 0.5585, 0.6903]], "relaxed_in": "r²SCAN+U (U = 1.4 eV on Ti)", "starting_structure": "a measured one from the Crystallography Open Database"}, "notes_on_the_results": {"notes": ["Harmonic phonons with r²SCAN+U, by frozen waves at 8 distinct wavevectors, interpolated by phonopy from a superlattice that is at least 10 Å across. The LO–TO splitting is from Born charges and ε∞ found by perturbation theory with PBEsol+U, on the crystal as relaxed in that, with a U of 4 eV on Ti.", "Stability: no mode is imaginary at the wavevectors that were calculated, and the interpolation finds none between them, though it can miss a weak instability to a uniform strain.", "At Γ the optical modes are at 110, 134, 141, 147, 148, 149, 157, 162, 164, 178, 201, 204, 217, 227, 234, 239, 267, 271, 275, 284, 297, 305, 306, 307, 309, 322, 322, 330, 341, 344, 353, 357, 359, 374, 377, 377, 415, 420, 421, 443, 445, 454, 479, 480, 484, 491, 508, 510, 511, 520, 522, 522, 538, 553, 614, 639 and 643 cm⁻¹. That is without the field of a longitudinal wave, with which the highest is 678 cm⁻¹. No mode elsewhere is higher.", "On the zone's boundary, where a wave doubles the cell, the lowest mode at each point is 80 cm⁻¹ at q = (0, 1/2, 0), 95 cm⁻¹ at q = (1/2, 1/2, 0), 97 cm⁻¹ at q = (1/2, 0, 0), 100 cm⁻¹ at q = (0, 0, 1/2), 103 cm⁻¹ at q = (0, 1/2, 1/2), 105 cm⁻¹ at q = (1/2, 0, 1/2) and 111 cm⁻¹ at q = (1/2, 1/2, 1/2). The softest has 56% of its kinetic energy on Y, 24% on O and 20% on Ti, and moves the atoms mostly along c. Here q is in the reciprocal axes of the conventional cell.", "Branches, with each element's share of their kinetic energy: 56 from 0 to 560 cm⁻¹ (58% O, 21% Y, 21% Ti); 4 from 614 to 678 cm⁻¹ (91% O). The gap between them is 54 cm⁻¹ wide, and the frequency of its upper edge is 1.10 times that of its lower edge.", "The mean frequency is 339 cm⁻¹. By element it is 174 for Y, 306 for Ti and 404 for O. At 298 K the root-mean-square displacement along one axis, averaged over all directions, is 0.070 Å for Y, 0.060 Å for Ti and 0.078 Å for O.", "The zero-point energy is 63.0 meV per atom, and the vibrational free energy, with it, is 38 meV per atom at 298 K, −47 at 600 K and −216 at 1000 K. At 298 K the entropy is 18.9 and the heat capacity at constant volume 19.7 J/(K·mol of atoms), which is 79% of 3R. These leave out anharmonicity, thermal expansion and the spins' part.", "Along (ζ, 0, 0), ζ = 0: 0 (×3), 110, 136, 141, 147, 148, 149, 157, 162, 164, 178, 201, 204, 217, 227, 239, 249, 271, 272, 275, 284, 297, 305, 307, 309, 309, 322, 322, 330, 341, 344, 353, 359, 361, 377, 377, 415, 420, 421, 431, 443, 445, 479, 480, 483, 484, 491, 508, 511, 520, 522, 522, 538, 552, 614, 639, 643, 668; ζ = 1/4*: 53, 60, 106, 111, 125, 128, 141, 142, 143, 155, 161, 163, 178, 200, 213, 219, 220, 239, 248, 255, 268, 279, 283, 287, 290, 303, 306, 314, 316, 317, 326, 336, 337, 350, 362, 367, 382, 395, 408, 409, 422, 432, 433, 436, 460, 462, 489, 496, 503, 511, 515, 521, 521, 522, 544, 551, 621, 643, 644, 658; ζ = 1/2: 97 (×2), 102 (×2), 128 (×2), 141 (×2), 155 (×2), 161 (×2), 171 (×2), 220 (×2), 243 (×2), 258 (×2), 264 (×2), 271 (×2), 285 (×2), 306 (×2), 310 (×2), 321 (×2), 352 (×2), 363 (×2), 395 (×2), 406 (×2), 421 (×2), 437 (×2), 441 (×2), 502 (×2), 502 (×2), 522 (×2), 532 (×2), 544 (×2), 638 (×2), 646 (×2).", "Along (0, ζ, 0), ζ = 0: 0 (×3), 110, 134, 141, 147, 148, 149, 157, 164, 178, 190, 204, 214, 217, 227, 234, 239, 267, 271, 275, 284, 297, 305, 306, 307, 309, 322, 330, 339, 344, 347, 353, 357, 359, 374, 377, 415, 420, 421, 443, 445, 454, 473, 479, 480, 484, 492, 508, 510, 511, 520, 522, 538, 553, 614, 639, 643, 657; ζ = 1/4*: 40, 46, 73, 108, 125, 128, 134, 144, 153, 156, 158, 178, 197, 202, 202, 221, 227, 247, 252, 260, 272, 276, 286, 302, 304, 305, 306, 307, 327, 328, 336, 337, 353, 359, 365, 371, 373, 382, 396, 411, 416, 444, 451, 452, 466, 476, 485, 487, 491, 508, 509, 510, 515, 529, 534, 543, 622, 641, 646, 657; ζ = 1/2: 80 (×2), 90 (×2), 117 (×2), 139 (×2), 144 (×2), 173 (×2), 188 (×2), 217 (×2), 237 (×2), 269 (×2), 277 (×2), 283 (×2), 304 (×2), 312 (×2), 325 (×2), 340 (×2), 363 (×2), 368 (×2), 378 (×2), 397 (×2), 428 (×2), 447 (×2), 466 (×2), 488 (×2), 501 (×2), 511 (×2), 527 (×2), 528 (×2), 634 (×2), 655 (×2).", "Along (0, 0, ζ), ζ = 0: 0 (×3), 110, 134, 141, 147, 148, 150, 157, 162, 164, 178, 201, 217, 227, 232, 234, 239, 267, 271, 275, 284, 297, 305, 306, 309, 322, 322, 324, 341, 341, 344, 353, 357, 359, 374, 377, 377, 415, 421, 443, 445, 454, 479, 480, 484, 491, 503, 510, 511, 511, 520, 522, 522, 553, 614, 639, 643, 678; ζ = 1/4*: 55, 55, 105, 115, 121, 134, 135, 139, 139, 151, 155, 169, 188, 209, 212, 216, 228, 238, 248, 255, 274, 276, 288, 293, 294, 300, 311, 315, 320, 328, 334, 338, 348, 351, 357, 367, 372, 374, 388, 403, 416, 438, 439, 445, 457, 458, 480, 498, 505, 511, 516, 520, 521, 533, 536, 549, 622, 645, 646, 667; ζ = 1/2: 100 (×2), 105 (×2), 113 (×2), 125 (×2), 151 (×2), 171 (×2), 192 (×2), 237 (×2), 239 (×2), 248 (×2), 252 (×2), 290 (×2), 299 (×2), 305 (×2), 322 (×2), 333 (×2), 341 (×2), 369 (×2), 385 (×2), 385 (×2), 422 (×2), 426 (×2), 457 (×2), 491 (×2), 506 (×2), 516 (×2), 533 (×2), 549 (×2), 643 (×2), 650 (×2)."]}, "run_times": {"this_calculation": ["r²SCAN+U single point, 81 runs (spin-polarised): from 22 s (20 atoms, 128 k-points) to 5.1 min (40 atoms, 4×4×4 k-mesh) on 16 vCPUs, summing to 3.4 h.", "PBEsol+U single point, 5 runs (20 atoms, spin-polarised): from 4 s (24 k-points, light settings) to 27 s (180 k-points) on 4 vCPUs (AMD EPYC), summing to 64 s.", "PBEsol+U search for the lowest filling of the orbitals, 2 runs (20 atoms, 18 k-points, spin-polarised, light settings): 5 to 60 s each on 4 vCPUs (AMD EPYC).", "PBEsol+U relaxation (20 atoms, 36 k-points, spin-polarised, 9 steps): 89 s on 4 vCPUs (AMD EPYC).", "PBEsol+U single point with band energies, 2 runs (20 atoms, 180 k-points, spin-polarised): 10 s (bands at 32 k-points) and 20 s (bands at 73 k-points) on 16 vCPUs (AMD EPYC).", "PBEsol+U DFPT permittivity and Born charges with their ground state (20 atoms, 72 k-points, 288-point k-mesh for the field's response in a reduced basis, spin-polarised): 3.3 min on 16 vCPUs (Intel Xeon).", "phonopy, phonon spectrum and thermal properties from given force constants (20 atoms): 5 s on 4 vCPUs (AMD EPYC).", "phonopy, phonon dispersion from given force constants (20 atoms): 2 s on 4 vCPUs (AMD EPYC).", "Together these used 55 vCPU-hours."]}}